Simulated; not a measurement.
{"material": "amorphous Si₈₇N₁₃ at 2.555 g/cm³", "family": "covalent amorphous films", "design": {"base": "Si", "second": "N", "second_percent": 13, "third": null, "third_percent": 0, "fourth": null, "fourth_percent": 0, "packing": 105}, "nominal_atomic_percent": {"N": 13.0, "Si": 87.0}, "method": "One cell of this glass, which learned potentials quenched from the melt and DFT then relaxed. One cell's values scatter about the glass's. Springs hindered gas molecules from forming while it was hot, and where there is Si they also hinder any O from bonding to C or H. The density is an input. So fast a quench leaves far more dangling bonds than a real film has, and the composition may really crystallise or unmix. VASP then calculated the cells in r²SCAN+rVV10 at one k-point, without spin. A cell counts as relaxed if no force is over 0.15 eV/Å. A learned potential proposes how the ions follow a strain or a field, and directions in which it slides are pinned. That can leave one cell's modulus a fifth too high. The moduli are Voigt's averages, an upper bound. Neighbours are counted within 0.4 Å of the sum of their covalent radii but not across four-membered rings, and their means are over the atoms other than hydrogen. The mean bond length averages each kind of bond's median, and leaves out bonds to hydrogen. The formation energy is from the elements' crystals and molecules, whose runs had their own cutoff and k-meshes, with no correction. The electrons' responses are plain r²SCAN's. The spectrum is of independent electrons on a finer mesh, with the empty bands raised by HSE06's shift. The index is at 633 nm, from ε∞ in a finite field, with that spectrum's dispersion. A defect's absorption can pull a cell's index below √ε∞.", "check_against_measurements": {"summary": "Against measurements on deposited films, at their measured densities, this method's mean error, and its root-mean-square error in a change, were: Young's modulus 15% high and 31% (9 cases, and 4 with no value); index 31% high and 76% (10 cases, and 7 with no value); dielectric constant κ 4% low and 23% (13 cases, and 1 with no value). Over amorphous materials of all sorts, they were 1% high and 2% for 50 bond lengths, and 1% high and 13% for 53 coordination numbers. The index did no better than predicting no change. No formation energy or thermal conductivity was compared.", "properties": {"Young's modulus": {"bar": "missed, with an error in a change of 31%, against a bar of 22% and 143% for predicting no change", "least_change_taken_as_resolved": "37%"}, "dielectric constant κ": {"bar": "missed, with an error in a change of 23%, against a bar of 15% and 40% for predicting no change", "least_change_taken_as_resolved": "27%"}, "mean bond length": {"bar": "missed, with an error in a change of 2.7% among films, against a bar of 2% and 22% for predicting no change", "least_change_taken_as_resolved": "4%"}, "mean coordination number": {"bar": "missed, with an error in a change of 13% (15% among films), against a bar of 10% and 69% for predicting no change", "least_change_taken_as_resolved": "17%"}}, "failed": {"refractive index": "an error in a change of 76%, against a bar of 3.5% and 18% for predicting no change"}}, "atoms_in_the_cell": {"N": 14, "Si": 90}, "density_g_per_cm3": 2.555, "youngs_modulus_gpa": 126.245, "mean_coordination": 3.865, "mean_bond_length_angstrom": 2.22, "formation_energy_ev_per_atom": 0.019, "pressure_gpa": 2.088, "bulk_modulus_gpa": 90.616, "shear_modulus_gpa": 49.789, "hse06_gap_between_levels_at_gamma_ev": 0.291, "failures": ["It gave no response to a field. Its gap in r²SCAN is under 0.25 eV, which is too narrow for a finite field."], "structure_from_the_learned_potential": {"cubic_cell_side_angstrom": 12.097, "positions_angstrom": {"N": [[5.623, 8.176, 1.255], [8.279, 7.427, 0.118], [7.5, 8.101, 9.568], [10.237, 10.349, 10.375], [10.87, 11.959, 0.41], [3.029, 8.997, 0.925], [0.668, 10.389, 1.718], [10.451, 9.198, 0.691], [9.822, 2.559, 9.0], [7.734, 0.953, 7.697], [9.789, 11.78, 8.07], [10.368, 7.662, 10.33], [0.659, 8.872, 11.395], [9.018, 0.801, 10.55]], "Si": [[7.724, 7.767, 6.143], [11.745, 0.659, 4.082], [11.788, 5.188, 8.726], [2.555, 7.275, 7.07], [4.613, 10.785, 3.051], [1.519, 7.318, 11.21], [0.396, 5.289, 10.973], [10.951, 5.092, 0.718], [8.546, 11.826, 6.699], [5.815, 8.817, 2.871], [0.756, 0.39, 9.73], [8.622, 2.741, 1.915], [11.835, 1.146, 11.72], [11.17, 7.414, 8.748], [11.788, 7.203, 4.211], [6.799, 3.305, 5.527], [9.449, 0.336, 4.662], [10.991, 9.142, 5.286], [8.98, 1.079, 8.857], [9.73, 4.145, 8.233], [1.644, 9.898, 0.371], [2.04, 1.831, 6.409], [7.995, 9.537, 2.638], [9.353, 10.209, 8.874], [9.265, 8.131, 1.369], [1.452, 5.215, 7.19], [4.913, 4.827, 5.702], [5.449, 5.805, 11.326], [1.328, 11.258, 3.06], [0.247, 3.638, 1.912], [5.475, 9.839, 7.852], [3.867, 7.615, 10.391], [5.505, 7.187, 4.763], [3.794, 11.475, 7.965], [8.983, 3.92, 12.077], [6.907, 7.023, 8.267], [7.074, 9.807, 9.534], [6.879, 4.028, 10.861], [6.005, 10.691, 11.467], [2.838, 9.733, 9.423], [5.611, 2.313, 9.764], [8.841, 4.367, 5.986], [2.339, 11.461, 6.164], [6.726, 6.92, 0.788], [7.322, 1.183, 4.154], [2.598, 1.366, 8.688], [1.787, 6.97, 3.297], [2.524, 11.465, 10.949], [11.56, 12.002, 7.783], [9.521, 11.527, 11.484], [6.296, 1.924, 7.467], [3.311, 3.837, 7.237], [9.77, 8.512, 7.22], [11.872, 1.636, 6.189], [11.023, 9.008, 11.184], [9.874, 10.431, 3.625], [4.879, 3.672, 1.988], [6.922, 3.847, 3.097], [1.086, 8.702, 8.23], [7.74, 11.054, 0.865], [4.585, 8.963, 0.108], [7.111, 10.012, 6.19], [6.86, 6.131, 3.096], [6.042, 11.433, 4.738], [10.254, 6.471, 2.649], [3.554, 3.336, 9.513], [2.297, 3.909, 11.461], [0.169, 5.136, 5.267], [0.407, 10.248, 6.653], [4.718, 0.519, 11.121], [7.111, 0.981, 1.829], [3.774, 5.253, 0.671], [4.915, 1.49, 1.167], [3.699, 3.844, 3.961], [8.063, 5.292, 9.337], [1.552, 2.115, 0.767], [10.72, 3.396, 5.175], [2.56, 7.27, 1.185], [9.975, 2.305, 10.779], [8.696, 6.29, 4.515], [3.208, 7.823, 4.891], [10.711, 2.485, 3.042], [4.612, 7.645, 8.186], [2.867, 10.106, 4.391], [3.017, 0.682, 2.368], [11.068, 10.598, 1.528], [3.433, 1.645, 4.546], [4.835, 0.649, 6.169], [8.666, 7.212, 10.537], [1.596, 4.685, 3.503]]}}, "structure_relaxed_by_dft": {"cubic_cell_side_angstrom": 12.097, "positions_angstrom": {"N": [[5.65, 8.201, 1.228], [8.316, 7.44, 0.131], [7.504, 8.088, 9.591], [10.19, 10.366, 10.398], [10.87, 11.986, 0.412], [3.047, 9.062, 0.92], [0.69, 10.421, 1.715], [10.476, 9.222, 0.708], [9.818, 2.558, 8.998], [7.716, 0.983, 7.708], [9.762, 11.792, 8.096], [10.396, 7.688, 10.329], [0.669, 8.967, 11.369], [8.983, 0.822, 10.57]], "Si": [[7.742, 7.759, 6.165], [11.739, 0.569, 4.046], [11.781, 5.187, 8.731], [2.573, 7.206, 7.065], [4.569, 10.705, 3.213], [1.514, 7.387, 11.196], [0.374, 5.383, 10.984], [10.97, 5.079, 0.759], [8.517, 11.831, 6.731], [5.832, 8.84, 2.85], [0.707, 0.507, 9.693], [8.622, 2.7, 1.886], [11.821, 1.196, 11.721], [11.186, 7.424, 8.742], [11.864, 7.201, 4.205], [6.813, 3.197, 5.375], [9.432, 0.387, 4.718], [10.996, 9.13, 5.257], [8.951, 1.092, 8.879], [9.731, 4.137, 8.217], [1.673, 9.981, 0.357], [1.989, 1.767, 6.363], [8.004, 9.594, 2.63], [9.325, 10.211, 8.891], [9.289, 8.162, 1.392], [1.424, 5.17, 7.178], [4.943, 4.763, 5.688], [5.47, 5.799, 11.29], [1.387, 11.215, 3.086], [0.263, 3.529, 1.874], [5.39, 9.778, 7.893], [3.806, 7.735, 10.37], [5.603, 7.26, 4.692], [3.757, 11.519, 8.06], [9.009, 3.916, 12.087], [6.916, 7.0, 8.278], [7.042, 9.793, 9.531], [6.906, 4.037, 10.874], [5.985, 10.721, 11.446], [2.747, 9.762, 9.462], [5.581, 2.379, 9.739], [8.816, 4.31, 5.942], [2.301, 11.41, 6.251], [6.747, 6.929, 0.773], [7.286, 1.094, 4.123], [2.57, 1.459, 8.665], [1.852, 6.918, 3.269], [2.483, 11.583, 10.926], [11.533, 12.009, 7.784], [9.496, 11.553, 11.508], [6.268, 1.92, 7.458], [3.311, 3.842, 7.219], [9.785, 8.526, 7.214], [11.819, 1.587, 6.138], [11.026, 9.051, 11.186], [9.893, 10.476, 3.645], [4.826, 3.682, 1.966], [6.909, 3.887, 2.995], [1.094, 8.67, 8.209], [7.712, 11.082, 0.861], [4.599, 8.992, 0.1], [7.101, 9.993, 6.309], [6.941, 6.135, 3.056], [6.057, 11.354, 4.823], [10.307, 6.505, 2.652], [3.525, 3.434, 9.506], [2.242, 3.961, 11.447], [0.164, 5.114, 5.24], [0.352, 10.236, 6.674], [4.706, 0.56, 11.067], [7.06, 1.002, 1.786], [3.764, 5.289, 0.641], [4.841, 1.51, 1.135], [3.688, 3.793, 3.97], [8.103, 5.296, 9.356], [1.618, 2.069, 0.68], [10.71, 3.372, 5.138], [2.58, 7.313, 1.157], [9.971, 2.306, 10.776], [8.74, 6.266, 4.495], [3.263, 7.718, 4.903], [10.705, 2.411, 3.031], [4.621, 7.555, 8.208], [2.828, 9.994, 4.527], [3.248, 0.467, 2.487], [11.087, 10.634, 1.536], [3.487, 1.589, 4.588], [4.847, 0.584, 6.229], [8.697, 7.22, 10.548], [1.585, 4.621, 3.477]]}}, "run_times": ["melt and quenches on learned NEPs in LAMMPS, and an anneal on PET-MAD-S 1.6, 6 runs (97 to 104 atoms): 2,373 to 6,243 s each on 4 vCPUs (AMD EPYC, Intel Xeon).", "r²SCAN+rVV10 relaxation in VASP, 6 runs (97 to 104 atoms): 362 to 952 s each on 16 vCPUs (AMD EPYC, Intel Xeon).", "r²SCAN response to a field in VASP, with no result, 2 runs: 66 to 132 s each on 16 vCPUs (Intel Xeon).", "r²SCAN+rVV10 elastic constants in VASP, 6 runs (97 to 104 atoms): 795 to 2,028 s each on 16 vCPUs (AMD EPYC, Intel Xeon).", "HSE06 levels in VASP, 4 runs (97 to 104 atoms): 103 to 188 s each on 16 vCPUs (AMD EPYC, Intel Xeon).", "r²SCAN optical spectrum in VASP, 4 runs (97 to 104 atoms): 498 to 670 s each on 16 vCPUs (AMD EPYC, Intel Xeon).", "r²SCAN response to a field in VASP, 2 runs (97 atoms): 2,117 to 2,735 s each on 16 vCPUs (AMD EPYC).", "r²SCAN+rVV10 force constants in VASP, 2 runs (97 atoms): 480 to 900 s each on 16 vCPUs (AMD EPYC, Intel Xeon)."]}